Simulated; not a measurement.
{"formula": "Y6As3P2Se", "space_group": "C2/m", "property": "plasma frequency and Fermi velocity", "method": {"name": "r²SCAN", "program": "The DFT code and BoltzTraP2 26.3.1", "known_error": "In our tests on 28 metals, its plasma frequencies missed the measured ones by 13% in the median and were mostly too high, most of all in the magnets Fe and FeSn, at 1.7 and 2.6 times the measured."}, "notes": ["BoltzTraP2 interpolated the bands from 205 irreducible k-points. The sums over the Fermi surface are at 300 K, without spin–orbit coupling. The plasma frequency is Drude's, unscreened. All electrons are taken to have one mean free path λ, which isn't calculated. Correlations that make electrons heavier are left out."], "structure": {"cell": {"a": 17.757, "b": 4.076, "c": 8.157, "beta": 103.22}, "sites": [["Y", "4i", 0.1688, 0, 0.08], ["Y", "4i", 0.1702, 0, 0.5902], ["Y", "4i", 0.4977, 0, 0.241], ["As", "2a", 0, 0, 0], ["As", "4i", 0.3354, 0, 0.6663], ["P", "4i", 0.3337, 0, 0.1677], ["Se", "2c", 0, 0, 0.5]], "relaxed_in": "r²SCAN", "starting_structure": "a calculated one from the Alexandria database"}, "values": {"plasma_frequency_eV": 3.29, "rms_fermi_velocity_1e5_m_per_s": 7.8, "resistivity_times_mean_free_path_1e-16_ohm_m2": 36.6, "lowest_plasma_frequency_eV": 2.86, "highest_plasma_frequency_eV": 3.58, "resistivity_times_mean_free_path_along_best_axis_1e-16_ohm_m2": 32.0, "resistivity_times_mean_free_path_along_worst_axis_1e-16_ohm_m2": 46.1}, "ground_state": {"method": "r²SCAN", "program": "dft", "energy_above_hull_meV_per_atom": 9, "magnetic_order": "none"}, "notes_on_the_results": {"notes": ["The plasma frequency is 3.58 eV along b, 3.38 at 2° from the normal to the ab plane and 2.86 at 2° from a, with a root mean square of 3.29. On their own k-mesh, these sums have 0.16 states per eV and atom at the Fermi level.", "The resistivity times λ is 32.0 × 10⁻¹⁶ Ω m² along b, 34.5 at 2° from the normal to the ab plane and 46.1 at 2° from a, with a harmonic mean of 36.6."]}, "run_times": {"this_property": ["r²SCAN single point with band energies, 3 runs (12 atoms, 160 k-points): from 14 s (bands at 82 k-points) to 23 s (bands at 320 k-points) on 16 vCPUs (AMD EPYC), summing to 53 s.", "BoltzTraP2, band interpolation and Boltzmann transport, 2 runs (12 atoms, 3 bands): 6 s (82 irreducible k-points) and 6 s (205 irreducible k-points) on 4 vCPUs (AMD EPYC).", "Together these used 15 vCPU-minutes."]}}